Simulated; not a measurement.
{"formula": "AlAs", "space_group": "F-43m", "property": "a dopant's or impurity's charge states, levels and formation energy", "of": {"defect": "In on Al's site"}, "series": ["Guests on Al's site in AlAs (F-43m)", "In on Al's site in different crystals"], "results": {"r²SCAN": {"method": {"name": "r²SCAN supercell at one k-point, searched from several starting structures in PBEsol, corrected for its size, and set against HSE06's band edges, with the energies of the states that are stable or nearly so from a larger supercell of 128 atoms", "program": "VASP 6.6.1 for the supercells and the alignment of the band edges, and our DFT code for the host's permittivities, gap in HSE06 and competing phases, with our own scripts for the search, the relaxations and the size correction", "known_error": "As it's run here, against 16 measured levels of s and p elements on a site (12 in Si or Ge), this method was 0.09 eV off on average, or 7% of the gap (34% at worst), where guessing mid-gap is 31% off. That passed our mark. It gave no value for 2 more. The tests of the method as it's run here weren't blind: the calculation, and our rules for which values count, were refined after results on those cases had been seen, though nothing was fitted to them. Formation energies were checked only for 8 interstitial 3d metals in Si, and were 0.43 eV (16%) from measured ones on average, and mostly too low.", "formation_energies": "They are VASP's, all raised by 0.01 eV, which is our DFT code's difference from it on single points at a charge of 0, each with its own elements. That is because VASP's PAW files here are lighter."}, "values": {"host_band_gap_in_HSE06_eV": 2.09, "stable_charges": [0], "transition_levels": [], "formation_energy_with_fermi_level_at_valence_band_top_eV": {"0": 0.12}, "formation_energy_with_fermi_level_in_mid_gap_eV": 0.12, "growth_for_these_energies": {"favours_the_defect": "most", "chemical_potentials_from_elements_at_0_K_eV": {"In": 0.0, "Al": -0.47}, "in_equilibrium_with": ["solid InAs from the Materials Project"]}}, "bader_charges": {"method": "Bader's partition of r²SCAN's density in our DFT code, on VASP's structures and spins, in units of e. They are usually much smaller than formal charges.", "by_the_cell's_charge": {"0": {"guest": 0.84, "atom_that_it_replaces": 2.11, "nearest_neighbours": [{"element": "As", "count": 4, "mean_charge": -1.81, "in_the_perfect_crystal": -2.11}]}}}, "second_code": {"method": "Our DFT code repeated the stable states in r²SCAN as single points on VASP's structures and spins, with its own PAW files and its own energies of the elements. It then searched each for a lower electronic state, with the spin free and the atoms held. The structures, the band edges, any change in a larger supercell and any hydrogen-like estimate are taken from the first calculation, so those aren't checked.", "formation_energy_from_the_elements_in_mid_gap": {"VASP_eV": 0.58, "dft_eV": 0.59, "difference_as_percent": 1.9}, "search_by_charge": {"0": "It found no state more than 0.05 eV lower."}}}, "HSE06": {"method": {"name": "HSE06 supercell at one k-point, with the atoms relaxed from where r²SCAN left them after a search in PBEsol, and corrected for its size, with r²SCAN's changes of energy in a larger supercell of 128 atoms", "program": "Our DFT code, after the semilocal runs in VASP 6.6.1, with our own scripts for the search, the relaxations and the size correction", "known_error": "As it's run here, against 18 measured levels of s and p elements on a site (13 in Si or Ge), this method was 0.08 eV off on average, or 9% of the gap (36% at worst), and mostly too high, where guessing mid-gap is 32% off. That passed our mark. The tests of the method as it's run here weren't blind: the calculation, and our rules for which values count, were refined after results on those cases had been seen, though nothing was fitted to them."}, "values": {"host_band_gap_eV": 2.09, "stable_charges": [0], "transition_levels": []}}, "DD-RSH-CAM": {"method": {"name": "DD-RSH-CAM supercell at one k-point, with the atoms relaxed from where r²SCAN left them after a search in PBEsol, and corrected for its size, with r²SCAN's changes of energy in a larger supercell of 128 atoms", "program": "Our DFT code, after the semilocal runs in VASP 6.6.1, with our own scripts for the search, the relaxations and the size correction", "known_error": "As it's run here, against 16 measured levels of s and p elements on a site (13 in Si or Ge), this method was 0.10 eV off on average, or 10% of the gap (42% at worst), and mostly too high, where guessing mid-gap is 31% off. That passed our mark. It gave no value for 2 more. The tests of the method as it's run here weren't blind: the calculation, and our rules for which values count, were refined after results on those cases had been seen, though nothing was fitted to them."}, "values": {"host_band_gap_eV": 2.23, "stable_charges": [0], "transition_levels": []}}}, "agreement": "The functionals r²SCAN, HSE06 and DD-RSH-CAM agree that this defect stays neutral, with no donor or acceptor level. These results aren't independent: the hybrids start from r²SCAN's structures and spins, or from each other's, and try no other charge, and r²SCAN takes HSE06's band edges.", "formation_energy_from_the_elements_in_mid_gap": {"about": "The guest comes from its element at 0 K, and any atom that it replaces returns to its own, so no compound limits their chemical potentials. The Fermi level is in the middle of HSE06's gap, and each method has its own lowest charge there. The elements have r²SCAN's structures and magnetic orders in each method, but for weak moments and moves worth under 0.05 eV, and any change that r²SCAN found in a larger supercell is added in each. Unless it's noted otherwise, the r²SCAN and rev-vdW-DF2 values are VASP's, shifted by our DFT code's difference from it on single points in r²SCAN. The HSE06 value comes from the same code and supercells as its levels, with no dispersion forces. The rev-vdW-DF2 value comes from single points in VASP on r²SCAN's structures and spins, at each charge within 0.5 eV of the lowest in r²SCAN. HSE06's and rev-vdW-DF2's formation energies haven't been checked against measurements.", "r²SCAN": {"program": "VASP, shifted towards our DFT code", "charge": 0, "energy_eV": 0.59}, "HSE06": {"program": "our DFT code", "charge": 0, "energy_eV": 0.66, "by_charge_with_fermi_level_at_valence_band_top_eV": {"0": 0.66}}, "rev-vdW-DF2": {"program": "VASP, shifted towards our DFT code", "charge": 0, "energy_eV": 0.81}, "agreement": {"on_the_sign": "they agree", "spread_eV": 0.22, "spread_as_percent_of_the_mean_size": 32}}, "explaining_quantities": {"about": "These are for the first supercell, and the charges that came out stable, except those whose energy is only an estimate. Each functional relaxes from the last one's structure, and stops once it's predicted to gain under 8 meV more (16 in r²SCAN, after its first step), so distances may be a few hundredths of an Å off its own minimum, or still the last one's. One k-point can split bonds that should be equal, by as much as 6% for a soft centre in a narrow gap, and so a splitting of that size doesn't show a real distortion. A guest's move off its site may be false too. Orbitals are Kohn–Sham ones at the supercell's one k-point, which misses the band edges, and count from that functional's own valence-band top with no correction for the cell's charge, so they aren't transition levels. The nearest atoms needn't all be bonded.", "host_band_edges_on_r²SCAN's_structure_with_the_mean_potentials_aligned": {"r²SCAN": {"valence_band_top_eV": 0.0, "conduction_band_bottom_eV": 1.81}, "HSE06": {"valence_band_top_eV": -0.24, "conduction_band_bottom_eV": 1.85}}, "host_static_permittivity_in_r²SCAN_principal_values": [10.2, 10.2, 10.2], "r²SCAN": {"moments_and_shares": "within VASP's atomic spheres", "nearest_atoms_of_the_replaced_atom_Å": {"As": [2.46, 2.46, 2.46, 2.46]}, "by_charge": {"0": {"no_atom_moved_in_this_functional": true, "nearest_atoms_Å": {"As": [2.6, 2.6, 2.6, 2.6]}, "guest_off_its_site_Å": 0.05, "largest_move_of_a_host_atom_Å": 0.17, "the_cell's_moment_μB": 0, "highest_filled_orbital": {"eV": -0.03, "percent_on_the_guest": 3}, "lowest_empty_orbital": {"eV": 2.36, "percent_on_the_guest": 3}}}}, "HSE06": {"moments_and_shares": "Hirshfeld's and Voronoi's, in our DFT code", "nearest_atoms_of_the_replaced_atom_Å": {"As": [2.46, 2.46, 2.46, 2.46]}, "by_charge": {"0": {"nearest_atoms_Å": {"As": [2.58, 2.58, 2.58, 2.58]}, "guest_off_its_site_Å": 0.04, "largest_move_of_a_host_atom_Å": 0.15, "the_cell's_moment_μB": 0, "highest_filled_orbital": {"eV": -0.1, "percent_on_the_guest": 2}, "lowest_empty_orbital": {"eV": 2.66, "percent_on_the_guest": 2}}}}, "DD-RSH-CAM": {"moments_and_shares": "Hirshfeld's and Voronoi's, in our DFT code", "nearest_atoms_of_the_replaced_atom_Å": {"As": [2.46, 2.46, 2.46, 2.46]}, "by_charge": {"0": {"no_atom_moved_in_this_functional": true, "nearest_atoms_Å": {"As": [2.6, 2.6, 2.6, 2.6]}, "guest_off_its_site_Å": 0.05, "largest_move_of_a_host_atom_Å": 0.17, "the_cell's_moment_μB": 0, "highest_filled_orbital": {"eV": -0.09, "percent_on_the_guest": 2}, "lowest_empty_orbital": {"eV": 2.8, "percent_on_the_guest": 1}}}}}, "structure": {"host": {"relaxed_in": "r²SCAN", "relaxed_by": "our DFT code", "cell": {"a": 5.679}, "sites": [["Al", "4a", 0, 0, 0], ["As", "4c", 0.25, 0.25, 0.25]], "starting_structure": "a measured one from the Crystallography Open Database"}, "defect_in_r²SCAN": {"supercell_vectors_Å": [[-8.518, 0.0, 8.518], [0.0, 8.518, 8.518], [-8.518, 8.518, 0.0]], "the_16_nearest_atoms_from_the_guest_by_charge_Å": {"0": [["As", -1.51, 1.47, -1.52], ["As", 1.52, 1.45, 1.52], ["As", 1.49, -1.54, -1.48], ["As", -1.47, -1.54, 1.49], ["Al", -2.86, 2.81, 0.0], ["Al", 0.01, 2.81, -2.86], ["Al", 0.01, 2.81, 2.87], ["Al", 2.87, 2.81, 0.01], ["Al", -2.84, -0.05, 2.86], ["Al", 2.86, -0.05, -2.85], ["Al", -2.86, -0.06, -2.86], ["Al", 2.87, -0.06, 2.87], ["Al", -2.84, -2.9, 0.0], ["Al", 0.0, -2.9, -2.84], ["Al", 2.86, -2.9, 0.01], ["Al", 0.02, -2.9, 2.86]]}}}, "notes": {"on all the methods": ["Charges from +2 to −2 were calculated, in a supercell of 54 atoms whose images lie 12.0 Å apart. There, at one mean-value k-point, away from Γ, VASP relaxed 18 defect structures with PBEsol, and then, with r²SCAN, the best at each charge that the defect held. A relaxation stops, often at its first step in the second functional, once it is predicted to gain under 4 meV more in the first or 8 meV in the second (16 after its first step), and that gain is counted. One that runs out of steps may have up to 50 meV left. The size correction (after Kumagai and Oba) uses a static permittivity of 10.3. Of the structures in PBEsol, 4 began from random distortions, at a charge of 0. Where PBEsol left other forms near the best there, the lowest few were relaxed in r²SCAN too. That stage found no clearly lower state that is counted.", "An electron that might trap itself beside it wasn't sought.", "Only the nearest neighbours are listed, so longer bonds may be left out.", "Every value leaves out spin–orbit coupling, which in r²SCAN narrows the host's gap by 0.09 eV (5%).", "The host was relaxed with its symmetry kept. On a coarser k-mesh that both codes took, VASP's gap with the supercell's PAW files differs from our DFT code's in HSE06 by +0.011 eV (+0.5%), and in DD-RSH-CAM by +0.055 eV (+2.5%). The conduction-band bottom is set by our DFT code's gap, so depths below it from VASP's cells would change by as much against VASP's own.", "DD-RSH-CAM's share of exact exchange comes from the electronic permittivity in r²SCAN, and wasn't made self-consistent. Fitted to the screening in the random-phase approximation on r²SCAN's bands, its inverse range is 1.19 Å⁻¹.", "The search can still miss a lower structure. In 91 settled defects of a random sample, twelve further random starting structures at each charge that they held lowered the least energy at some Fermi level by over 0.1 eV in 11, in r²SCAN's first supercell. The median of those falls was 0.4 eV (17% of the gap), and the largest 1.9 eV. Counting unstable charges too, 27 of 424 states fell by over 0.1 eV. This record's values include no such further random structures.", "To scale any error here, 0.1 eV is 4.8% of this crystal's gap in HSE06. The tests and other runs of ours that the methods' notes cite mostly used earlier builds of the programs."], "on r²SCAN": ["Aligned by the mean electrostatic potential, HSE06's valence-band top lies 0.24 eV below r²SCAN's, and its conduction-band bottom 0.05 eV above r²SCAN's, whose gap is 1.81 eV with the supercell's settings. Unless it is said below, a deep level stays put while those edges move, so its depth changes by that edge's shift.", "With r²SCAN, VASP also relaxed the states that are stable or nearly so in a larger supercell, of 128 atoms whose images lie 16.1 Å apart, and corrected them likewise. That changed their energies by −0.02 eV at 0. The results include those changes, while the structures are the first cell's. Any other charge takes the change of the nearest one that was repeated. Counting from the valence-band top, the first cell alone gave no level in the gap.", "The defect is neutral at every Fermi level, with no level in the gap.", "At a charge of 0, it has 4 As at 2.60 Å, where Al had 4 As at 2.46 Å.", "The chemical potentials rest on energies at 0 K in r²SCAN, by our DFT code, of the elements, the host and any competing phases, each relaxed within its symmetry and searched for lower magnetic states in small cells. Those phases were picked from lists of known and predicted crystals by earlier calculations and learned potentials' estimates, so one may have been missed. Unmeasured cells that seem to be only the host with a little of the guest weren't counted.", "The formation energy depends only on the difference between the two chemical potentials, and other pairs may give the same."], "on HSE06": ["Our DFT code then relaxed the perfect cell and one of the defect's structures in HSE06, on the same lattice. The perfect cell's atoms hardly moved. The valence-band top is the perfect cell's highest level, moved by HSE06's step from its k-point to the true top, and the gap of 2.1 eV is HSE06's by our DFT code.", "At each structure's end our DFT code searched for a lower electronic state, with the net spin free. The atoms were held in that search, so it can miss a state that is lower only once they have moved. For the states that count it found none more than 0.03 eV lower.", "With r²SCAN, VASP also relaxed the states that are stable or nearly so in a larger supercell, of 128 atoms whose images lie 16.1 Å apart, and corrected them likewise. That changed their energies by −0.02 eV at 0. HSE06 wasn't run in that cell, and its energies at those charges are given the same changes. Any other charge takes the change of the nearest one that was repeated.", "The defect is neutral at every Fermi level, with no level found in the gap. No positive state was found to be stable in the gap. No negative state was found to be stable in the gap.", "Counting from the valence-band top, the study from r²SCAN's energies, in the same gap, has no level in the gap.", "At a charge of 0, it has 4 As at 2.58 Å, where Al had 4 As at 2.46 Å.", "The defect's own relaxation in HSE06 gained 0.00 eV at 0."], "on DD-RSH-CAM": ["Our DFT code then relaxed the perfect cell and one of the defect's structures in DD-RSH-CAM, on the same lattice. The perfect cell's atoms hardly moved. The valence-band top is the perfect cell's highest level, moved by DD-RSH-CAM's step from its k-point to the true top, and the gap of 2.2 eV is DD-RSH-CAM's by our DFT code. DD-RSH-CAM's share of exact exchange falls from 100% at short range to 12% at long range, which is the inverse of the crystal's electronic permittivity, and is half way between at 0.4 Å.", "At each structure's end our DFT code searched for a lower electronic state, with the net spin free. The atoms were held in that search, so it can miss a state that is lower only once they have moved. For the states that count it found none more than 0.03 eV lower.", "With r²SCAN, VASP also relaxed the states that are stable or nearly so in a larger supercell, of 128 atoms whose images lie 16.1 Å apart, and corrected them likewise. That changed their energies by −0.02 eV at 0. DD-RSH-CAM wasn't run in that cell, and its energies at those charges are given the same changes. Any other charge takes the change of the nearest one that was repeated.", "The defect is neutral at every Fermi level, with no level found in the gap. No positive state was found to be stable in the gap. No negative state was found to be stable in the gap.", "Counting from the valence-band top, the study from r²SCAN's energies, in HSE06's gap of 2.1 eV, has no level in the gap.", "At a charge of 0, it has 4 As at 2.60 Å, where Al had 4 As at 2.46 Å.", "The defect's own relaxation in DD-RSH-CAM gained 0.00 eV at 0."]}, "run_times": ["HSE06 single point, with a search for lower states, in our DFT code (54 atoms): 133 s on 8 vCPUs (AMD EPYC).", "HSE06 relaxation, with a search for lower states, in our DFT code, 2 runs (54 atoms): 56 to 162 s each on 8 vCPUs (AMD EPYC, Intel Xeon).", "HSE06 band edges of the host in our DFT code (2 atoms): 4 s on 16 vCPUs (AMD EPYC).", "DD-RSH-CAM single point, with a search for lower states, in our DFT code (54 atoms): 137 s on 8 vCPUs (AMD EPYC).", "DD-RSH-CAM relaxation, with a search for lower states, in our DFT code, 2 runs (54 atoms): 70 to 227 s each on 8 vCPUs (AMD EPYC, Intel Xeon).", "DD-RSH-CAM band edges of the host in our DFT code (2 atoms): 8 s on 16 vCPUs (AMD EPYC).", "HSE06 single point of a reference in our DFT code, 2 runs (1 atoms): 11 to 15 s each on 8 vCPUs (AMD EPYC).", "r²SCAN single point, with a search for lower states, in our DFT code, 2 runs (54 atoms): 31 to 39 s each on 8 vCPUs (AMD EPYC).", "r²SCAN single point of a reference in our DFT code, 2 runs (1 atoms): 2 to 3 s each on 8 vCPUs (AMD EPYC)."]}